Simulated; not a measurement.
{"formula": "BiSbSe3", "space_group": "Pnma", "property": "surface energy and band edges", "of": {"face": "(1 0 3)", "terminations": ["Se (out of BiSbSe), with Sb at 0.31 Å, Se at 0.76 Å, Bi at 0.93 Å, Se at 1.50 Å and Se at 1.97 Å beneath it as cut", "Se, with Se at 0.46 Å, Se at 0.66 Å, BiSb (out of BiSbSe) at 1.74 Å and BiSbSe at 2.17 Å beneath it as cut"]}, "method": {"name": "r²SCAN+rVV10 on a slab, with HSE06 for the band edges that are marked so", "program": "dft", "known_error": "In our tests on ten faces, ionisation energies were on average 0.4 eV off in HSE06 and 0.8 in r²SCAN, and up to 1.1 and 1.7 too low (MgO), and seven faces' affinities 0.3 and 0.4 eV off on average, and up to 0.9 and 1.2; the surface energy is untested."}, "notes": ["The band edges are the crystal's own, and leave out the face's states in the gap, which either side may hold.", "The cut isn't flat, but goes round some atoms.", "The cut breaks 5.6 Sb–Se (3.13 to 3.21 Å) and 1.4 Bi–Se (3.04 Å) bonds per nm², for the two new faces together.", "The slab's two sides differ, so its energy and stress are their means, and any pair of numbers is in the order of the terminations.", "The slab is bare and stoichiometric. A learned potential (PET-OMat) chose its cut and starting positions, from which r²SCAN+rVV10 relaxed it, with its middle held. A reconstruction may have been missed.", "The remaining notes are on the crystal's structure and ground state.", "The ground state's band edges weren't searched for again with spin–orbit coupling, so its gap with that may be too wide. The ground state's two gaps alone don't show whether spin–orbit coupling has inverted the bands.", "Without spin–orbit coupling, the gap in r²SCAN+rVV10 of a compound of Pb, Bi or Po can be far wider than the real one, as it is in PbTe and Bi₂Te₃.", "With spin–orbit coupling a gap in r²SCAN+rVV10 is usually too narrow, unless the bands are inverted, so it needn't be nearer the real one than the gap without."], "caution": "Some of these results are doubtful; see the notes after them.", "structure": {"cell": {"a": 10.868, "b": 4.076, "c": 13.413}, "sites": [["Bi", "4c", 0.163, 0.25, 0.0378], ["Sb", "4c", 0.0363, 0.25, 0.6367], ["Se", "4c", 0.1457, 0.25, 0.4605], ["Se", "4c", 0.3183, 0.25, 0.2102], ["Se", "4c", 0.4741, 0.25, 0.6293]], "relaxed_in": "r²SCAN+rVV10", "starting_structure": "a calculated one from the Alexandria database", "slab": {"atoms": 100, "thickness_A": 20.7, "surface_cell": {"a": 4.08, "b": 35.25, "gamma": 90.0}}}, "values": {"mean_surface_energy_J_per_m2": 0.25, "ionisation_energy_eV": [5.41, 5.41], "electron_affinity_eV": [4.29, 4.28], "ionisation_energy_hse06_eV": [5.57, 5.56], "electron_affinity_hse06_eV": [4.18, 4.17], "empty_surface_states_below_conduction_bottom_eV": 0.19, "mean_tensile_surface_stress_averaged_over_directions_N_per_m": 0.2, "outer_atoms_move_out_from_slab_middle_A": [{"Se": 0.04}, {"Se": -0.01}]}, "ground_state": {"method": "r²SCAN+rVV10", "program": "dft", "energy_above_hull_meV_per_atom": 13, "magnetic_order": "none"}, "notes_on_the_results": {"notes": ["The values leave out spin–orbit coupling, which takes the crystal's gap from 1.13 to 0.69 eV, and can move both band edges. If it inverts the bands, the real face may have states that cross the gap.", "Another cut of this face, which the learned potential puts about as low or lower, wasn't calculated to the end or failed a check.", "The remaining notes are on the crystal's structure and ground state.", "Another structure of this formula, one from the Materials Project in space group Pnma too but with its atoms arranged differently, lies 8 meV per atom below the crystal."]}, "run_times": {"this_property": ["The learned potential PET-OMat, first guess at the structure, which DFT may not use (20 atoms): 11 s on 4 vCPUs (AMD EPYC).", "The learned potential PET-OMat, screening and relaxations of candidate slabs, 3 runs (at most 128 atoms): from 99 s (1 face) to 8.8 min (14 faces) on 16 vCPUs (AMD EPYC), summing to 14 min.", "r²SCAN+rVV10 relaxation in a fixed cell, 7 runs (cell with vacuum): from 20 s (20 atoms, 8 k-points, 6 steps) to 5.0 min (100 atoms, 6 k-points, 6 steps) on 16 vCPUs (AMD EPYC), summing to 13 min.", "r²SCAN+rVV10 single point, 4 runs (20 atoms): from 20 s (20 k-points) to 34 s (10 k-points, cell with vacuum) on 4 vCPUs (AMD EPYC), summing to 1.7 min.", "r²SCAN+rVV10 single point, 11 runs: from 11 s (20 atoms, 63 k-points) to 2.6 min (100 atoms, 7 k-points, cell with vacuum) on 16 vCPUs (AMD EPYC), summing to 11 min.", "r²SCAN+rVV10 single point with band energies, 3 runs (cell with vacuum): from 75 s (40 atoms, 10 k-points, bands at 21 k-points) to 8.3 min (100 atoms, 7 k-points, bands at 15 k-points) on 16 vCPUs (AMD EPYC), summing to 12 min.", "r²SCAN+rVV10 single point with band energies, 2 runs (20 atoms, bands at 1 k-point): 17 s (12 k-points) and 25 s (32 k-points) on 4 vCPUs (AMD EPYC).", "HSE06 single point with band energies (20 atoms, 32 k-points, bands at 5 k-points): 67 s on 32 vCPUs (AMD EPYC).", "HSE06 single point, 3 runs (cell with vacuum): from 40 s (20 atoms, 6 k-points) to 11 min (60 atoms, 4 k-points) on 16 vCPUs (AMD EPYC), summing to 15 min.", "Together these used 18 vCPU-hours.", "These runs were for 4 cuts of its faces together."]}}